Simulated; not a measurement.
{"material": "amorphous La₀.₅Ta₀.₅O₁.₇₁N₀.₁₉ on InAs", "family": "amorphous insulators on silicon, germanium and other cubic channels", "design": {"channel": "InAs", "host": "La", "guest": "Ta", "share": 0.5, "nitrogen": 0.1}, "what": "one periodic stack of amorphous La₀.₅Ta₀.₅O₁.₇₁N₀.₁₉ and InAs(001), with two interfaces", "formula": "In48La24Ta24As40N10O93", "method": "A stack is periodic, with two abrupt interfaces on InAs(001), and has no native oxide, interlayer, hydrogen or fixed charge. Both of the channel's faces end in In. The insulator has just enough extra anions to take the electrons of the faces' cut bonds. The insulator was melted and quenched between the faces by the learned potential PET-MAD, with every mass set to 25 u, under restraints that keep the channel whole, its back bonds free of anions, the anions apart and the film unpolarised. Then r²SCAN relaxed it for up to about eight steps at one k-point, with the channel's inner planes held, and lined up the two sides by the potentials at their atoms. The insulator's edges are medians over 6 cells of the glass alone, which PET-MAD quenched and r²SCAN relaxed. They are from PBE0 with 1/ε∞ of exact exchange, in one snapshot of PET-MAD's zero-point and 300 K vibrations. The channel's edges are HSE06's at r²SCAN's lattice, with the valence edge raised as spin–orbit coupling raises r²SCAN's. The code is our DFT code, but for the channel's lattice and spin–orbit shift and the glass's ε∞, which are VASP's.", "check_against_measurements": {"summary": "This method failed its check, against internal photoemission from one group on 12 channels and photoemission from seven groups on silicon. Between channels, a change in the insulator's conduction edge over the channel's valence edge was 0.68 eV off (root mean square), where 0.5 was allowed and predicting no change gives 0.70. A change of insulator was 0.69 eV off for electrons, against 0.64, and 0.87 for holes, against 0.92. Without silica, both were about twice as far off as predicting no change. Against internal photoemission, the conduction edges of insulators other than silica lay 0.5 eV too low on silicon, on average, and 0.5 eV too high on germanium. Barriers for holes were 0.7 eV too high on average, and Al₂O₃'s and HfO₂'s on silicon 0.9 to 2.3 eV too high. Nine of the alloy channels weren't compared, SiGe among them. The channel's gap, which the barrier for electrons subtracts, is unchecked, as are the density, the permittivity and the bonds.", "properties": {}}, "caveats": ["The potential feels no long-range field, and it sets where the ions near the interface end up, and so the interface's dipole. Melting eight pairs again in r²SCAN moved their mean barriers by up to 0.7 eV, and the standard errors leave that out.", "A stack has a gap if r²SCAN gives it over 0.3 eV at its one k-point. The others are averaged in, and the mean is unsound if they are the majority.", "By our own rule, a cell is partly crystallised if its cations' strongest Bragg peak is over half a perfect crystal's. Glassy ones have 0.15 to 0.4 of it, and some lie between.", "The hybrid's gaps of these glasses can miss those of real films by about 2 eV either way. Silica's is 9.9 eV against a measured 8.9 (Afanas'ev and Stesmans, 2000)."], "this_stack": {"electron_barrier_ev": 2.916, "hole_barrier_ev": 1.778, "r2scan_gap_at_one_k_point_ev": 1.292}, "mean_of_all_stacks": {"electron_barrier_ev": 3.13, "hole_barrier_ev": 1.565, "percent_with_a_gap": 100.0}, "partly_crystallised": false, "strongest_bragg_peak_of_the_cations": 0.402, "mean_atom_of_the_channel_faces": {"bonds_to_insulator_anions": 2.312, "bonds_to_insulator_cations": 0.062, "bonds_along_the_face": 0.0, "share_with_under_four_bonds": 0.0}, "largest_force_left_ev_angstrom": 0.1, "quench_ps": 13.8, "structure_from_learned_potential": {"lattice_angstrom": [[12.219, 0.0, 0.0], [0.0, 12.219, 0.0], [0.0, 0.0, 33.264]], "sites_fractional": [["In", 0.9769, 0.0413, 0.4714], ["In", 0.232, 0.2212, 0.4667], ["In", 0.9713, 0.4657, 0.4471], ["In", 0.1965, 0.7209, 0.4489], ["In", 0.5377, 0.043, 0.4585], ["In", 0.7442, 0.2774, 0.4592], ["In", 0.5146, 0.5051, 0.4553], ["In", 0.7359, 0.7283, 0.455], ["As", 0.1243, 0.3505, 0.4118], ["As", 0.3708, 0.121, 0.4159], ["As", 0.0965, 0.8882, 0.418], ["As", 0.3684, 0.6236, 0.4151], ["As", 0.6184, 0.3754, 0.407], ["As", 0.8666, 0.1399, 0.4145], ["As", 0.6252, 0.8779, 0.4153], ["As", 0.873, 0.6229, 0.4083], ["In", 0.9951, 0.2439, 0.3645], ["In", 0.2432, 0.9924, 0.3691], ["In", 0.9998, 0.7529, 0.3659], ["In", 0.245, 0.4924, 0.368], ["In", 0.4918, 0.2435, 0.3659], ["In", 0.7522, 0.0005, 0.368], ["In", 0.4974, 0.7507, 0.368], ["In", 0.7474, 0.4984, 0.3642], ["As", 0.125, 0.125, 0.3214], ["As", 0.375, 0.375, 0.3214], ["As", 0.125, 0.625, 0.3214], ["As", 0.375, 0.875, 0.3214], ["As", 0.625, 0.125, 0.3214], ["As", 0.875, 0.375, 0.3214], ["As", 0.625, 0.625, 0.3214], ["As", 0.875, 0.875, 0.3214], ["In", 0.0, 0.0, 0.2755], ["In", 0.25, 0.25, 0.2755], ["In", 0.0, 0.5, 0.2755], ["In", 0.25, 0.75, 0.2755], ["In", 0.5, 0.0, 0.2755], ["In", 0.75, 0.25, 0.2755], ["In", 0.5, 0.5, 0.2755], ["In", 0.75, 0.75, 0.2755], ["As", 0.125, 0.375, 0.2296], ["As", 0.375, 0.125, 0.2296], ["As", 0.125, 0.875, 0.2296], ["As", 0.375, 0.625, 0.2296], ["As", 0.625, 0.375, 0.2296], ["As", 0.875, 0.125, 0.2296], ["As", 0.625, 0.875, 0.2296], ["As", 0.875, 0.625, 0.2296], ["In", 0.0, 0.25, 0.1837], ["In", 0.25, 0.0, 0.1837], ["In", 0.0, 0.75, 0.1837], ["In", 0.25, 0.5, 0.1837], ["In", 0.5, 0.25, 0.1837], ["In", 0.75, 0.0, 0.1837], ["In", 0.5, 0.75, 0.1837], ["In", 0.75, 0.5, 0.1837], ["As", 0.125, 0.125, 0.1377], ["As", 0.375, 0.375, 0.1377], ["As", 0.125, 0.625, 0.1377], ["As", 0.375, 0.875, 0.1377], ["As", 0.625, 0.125, 0.1377], ["As", 0.875, 0.375, 0.1377], ["As", 0.625, 0.625, 0.1377], ["As", 0.875, 0.875, 0.1377], ["In", 0.006, 0.9979, 0.091], ["In", 0.249, 0.2508, 0.0925], ["In", 0.0052, 0.5007, 0.0918], ["In", 0.2481, 0.7491, 0.0895], ["In", 0.5018, 0.0008, 0.095], ["In", 0.7525, 0.2451, 0.0913], ["In", 0.51, 0.4934, 0.0908], ["In", 0.757, 0.7421, 0.0932], ["As", 0.1328, 0.3768, 0.0433], ["As", 0.388, 0.1318, 0.0492], ["As", 0.129, 0.8802, 0.0409], ["As", 0.381, 0.6152, 0.0443], ["As", 0.6417, 0.3735, 0.0417], ["As", 0.8769, 0.119, 0.044], ["As", 0.6253, 0.873, 0.0512], ["As", 0.8835, 0.6251, 0.0459], ["In", 0.9806, 0.2719, 0.002], ["In", 0.2848, 0.9961, 0.0033], ["In", 0.9841, 0.7655, 0.9954], ["In", 0.2963, 0.4566, 0.9984], ["In", 0.5119, 0.2449, 0.9996], ["In", 0.769, 0.9625, 0.004], ["In", 0.4941, 0.7599, 0.0039], ["In", 0.7836, 0.4878, 0.9951], ["N", 0.7791, 0.4957, 0.6614], ["O", 0.8843, 0.3717, 0.9661], ["O", 0.5451, 0.1728, 0.9437], ["O", 0.3034, 0.5516, 0.8547], ["O", 0.5939, 0.7013, 0.5522], ["Ta", 0.1794, 0.6236, 0.9237], ["Ta", 0.7055, 0.0403, 0.7664], ["O", 0.5865, 0.9148, 0.8726], ["O", 0.1881, 0.9177, 0.8377], ["La", 0.6491, 0.9523, 0.6557], ["O", 0.5765, 0.189, 0.5708], ["O", 0.2972, 0.0805, 0.9491], ["O", 0.0256, 0.4604, 0.6535], ["Ta", 0.7399, 0.7093, 0.9441], ["O", 0.0391, 0.9351, 0.937], ["O", 0.2143, 0.2887, 0.6725], ["La", 0.8768, 0.4644, 0.8957], ["O", 0.2505, 0.9173, 0.5704], ["Ta", 0.0302, 0.7922, 0.6595], ["O", 0.0153, 0.8192, 0.6055], ["O", 0.5703, 0.1179, 0.7429], ["O", 0.1618, 0.1103, 0.8747], ["O", 0.8663, 0.9045, 0.8754], ["O", 0.5982, 0.5279, 0.8106], ["N", 0.8447, 0.8364, 0.9649], ["O", 0.3926, 0.9358, 0.8035], ["O", 0.921, 0.2775, 0.6093], ["Ta", 0.6826, 0.5635, 0.7642], ["Ta", 0.5598, 0.8461, 0.5549], ["Ta", 0.9822, 0.5856, 0.7819], ["Ta", 0.8537, 0.3322, 0.7976], ["O", 0.7853, 0.6686, 0.5921], ["La", 0.3609, 0.8194, 0.6528], ["O", 0.1689, 0.3533, 0.6025], ["O", 0.4113, 0.1514, 0.8213], ["La", 0.2389, 0.0772, 0.8048], ["La", 0.7337, 0.8249, 0.8345], ["O", 0.8269, 0.9454, 0.7826], ["O", 0.5082, 0.3196, 0.734], ["O", 0.5881, 0.5604, 0.7232], ["N", 0.8282, 0.0078, 0.5058], ["O", 0.9256, 0.1198, 0.9065], ["O", 0.9016, 0.7044, 0.8014], ["O", 0.5006, 0.8746, 0.6045], ["O", 0.1224, 0.5651, 0.4679], ["La", 0.4226, 0.4843, 0.7019], ["O", 0.9917, 0.267, 0.6902], ["O", 0.5078, 0.3916, 0.5036], ["O", 0.4178, 0.3626, 0.9683], ["Ta", 0.5048, 0.1979, 0.699], ["O", 0.4015, 0.011, 0.8842], ["O", 0.2248, 0.5163, 0.7171], ["O", 0.5014, 0.8907, 0.6922], ["Ta", 0.7183, 0.6357, 0.6414], ["N", 0.1724, 0.7242, 0.6663], ["O", 0.3004, 0.1592, 0.6175], ["O", 0.1242, 0.5897, 0.8038], ["O", 0.2069, 0.3047, 0.9014], ["O", 0.3866, 0.4542, 0.7804], ["Ta", 0.5016, 0.0113, 0.8363], ["O", 0.7255, 0.6927, 0.8899], ["O", 0.5703, 0.6066, 0.6331], ["O", 0.7876, 0.147, 0.5739], ["Ta", 0.0567, 0.3, 0.6388], ["La", 0.4766, 0.5352, 0.5763], ["N", 0.9382, 0.4585, 0.8159], ["O", 0.597, 0.1397, 0.855], ["La", 0.1551, 0.4191, 0.8443], ["N", 0.079, 0.1382, 0.6299], ["Ta", 0.2072, 0.6698, 0.72], ["Ta", 0.9294, 0.1135, 0.6035], ["O", 0.4077, 0.3352, 0.5722], ["O", 0.1878, 0.2722, 0.7995], ["Ta", 0.9123, 0.5313, 0.6875], ["Ta", 0.3367, 0.3162, 0.6237], ["La", 0.757, 0.549, 0.5316], ["N", 0.9269, 0.6766, 0.6672], ["O", 0.4801, 0.4087, 0.8619], ["O", 0.9538, 0.2398, 0.7705], ["O", 0.3714, 0.173, 0.5137], ["O", 0.2078, 0.3554, 0.5066], ["La", 0.1878, 0.0918, 0.5629], ["La", 0.8767, 0.8388, 0.5571], ["Ta", 0.1936, 0.5047, 0.5138], ["La", 0.1692, 0.5573, 0.6191], ["O", 0.8438, 0.4062, 0.4847], ["O", 0.9927, 0.0266, 0.564], ["La", 0.5366, 0.4731, 0.9262], ["Ta", 0.4335, 0.5283, 0.8239], ["O", 0.6066, 0.7953, 0.9563], ["Ta", 0.8962, 0.9693, 0.9225], ["La", 0.6829, 0.2946, 0.6151], ["O", 0.1414, 0.1119, 0.7203], ["La", 0.7227, 0.2032, 0.9039], ["O", 0.9895, 0.4709, 0.736], ["O", 0.0805, 0.196, 0.9609], ["O", 0.1069, 0.6773, 0.9673], ["O", 0.7524, 0.9953, 0.7136], ["O", 0.7187, 0.7663, 0.6729], ["Ta", 0.7088, 0.0645, 0.5325], ["O", 0.983, 0.8997, 0.6969], ["La", 0.9453, 0.0939, 0.7132], ["O", 0.2627, 0.7783, 0.7556], ["Ta", 0.2892, 0.7864, 0.548], ["O", 0.3379, 0.4803, 0.6302], ["Ta", 0.0772, 0.2095, 0.9058], ["O", 0.0532, 0.6833, 0.7369], ["O", 0.8252, 0.7246, 0.5085], ["O", 0.5774, 0.9671, 0.515], ["O", 0.8582, 0.0383, 0.6429], ["La", 0.5637, 0.2777, 0.8018], ["O", 0.3708, 0.6765, 0.7015], ["O", 0.3653, 0.126, 0.6977], ["O", 0.231, 0.7463, 0.8969], ["O", 0.1003, 0.5373, 0.5553], ["O", 0.6478, 0.4385, 0.5741], ["N", 0.6071, 0.9483, 0.7949], ["O", 0.2303, 0.9629, 0.6597], ["O", 0.6429, 0.5957, 0.4784], ["O", 0.7483, 0.0293, 0.9443], ["Ta", 0.4933, 0.2538, 0.5291], ["La", 0.5325, 0.9684, 0.9358], ["Ta", 0.2241, 0.1086, 0.6713], ["O", 0.6181, 0.1521, 0.6628], ["O", 0.6501, 0.5903, 0.9681], ["O", 0.4223, 0.8202, 0.5238], ["O", 0.1822, 0.7523, 0.5111], ["O", 0.8555, 0.601, 0.9485], ["N", 0.4638, 0.3128, 0.6558], ["La", 0.8439, 0.7954, 0.7344], ["O", 0.1217, 0.1124, 0.4955], ["O", 0.432, 0.6807, 0.8086], ["La", 0.3676, 0.2024, 0.9039], ["O", 0.7422, 0.1816, 0.7852], ["O", 0.2961, 0.5416, 0.9439], ["La", 0.2453, 0.7439, 0.8239], ["O", 0.7405, 0.4067, 0.7688], ["O", 0.6926, 0.3905, 0.9185], ["La", 0.1252, 0.331, 0.7393], ["O", 0.6768, 0.7199, 0.7732], ["O", 0.8306, 0.5944, 0.7386], ["O", 0.0004, 0.3239, 0.8818], ["O", 0.6998, 0.9251, 0.5723], ["La", 0.4777, 0.8114, 0.7563], ["O", 0.3286, 0.5657, 0.526], ["O", 0.3949, 0.8808, 0.9773], ["O", 0.7901, 0.309, 0.8484], ["N", 0.6292, 0.1733, 0.4935], ["O", 0.0761, 0.5443, 0.895], ["La", 0.2112, 0.9403, 0.9058], ["O", 0.3122, 0.6962, 0.5928]]}, "structure_after_r2scan": {"lattice_angstrom": [[12.219, 0.0, 0.0], [0.0, 12.219, 0.0], [0.0, 0.0, 33.264]], "sites_fractional": [["In", 0.9675, 0.0841, 0.4885], ["In", 0.2349, 0.2418, 0.4718], ["In", 0.9721, 0.474, 0.4468], ["In", 0.1932, 0.7302, 0.4439], ["In", 0.5353, 0.0553, 0.4601], ["In", 0.743, 0.2865, 0.4589], ["In", 0.5149, 0.5159, 0.4555], ["In", 0.7355, 0.7354, 0.4559], ["As", 0.1235, 0.3541, 0.4128], ["As", 0.367, 0.1304, 0.4179], ["As", 0.0947, 0.8982, 0.4165], ["As", 0.3675, 0.6277, 0.4143], ["As", 0.6163, 0.3827, 0.4069], ["As", 0.8708, 0.1422, 0.419], ["As", 0.622, 0.8854, 0.4175], ["As", 0.8709, 0.6296, 0.4082], ["In", 0.9953, 0.2438, 0.3662], ["In", 0.2459, 0.9949, 0.3698], ["In", 0.0029, 0.7564, 0.3661], ["In", 0.2454, 0.4927, 0.3686], ["In", 0.492, 0.2445, 0.367], ["In", 0.7542, 0.0019, 0.3701], ["In", 0.5, 0.7538, 0.3685], ["In", 0.7498, 0.5012, 0.3645], ["As", 0.125, 0.125, 0.3214], ["As", 0.375, 0.375, 0.3214], ["As", 0.125, 0.625, 0.3214], ["As", 0.375, 0.875, 0.3214], ["As", 0.625, 0.125, 0.3214], ["As", 0.875, 0.375, 0.3214], ["As", 0.625, 0.625, 0.3214], ["As", 0.875, 0.875, 0.3214], ["In", 0.0, 0.0, 0.2755], ["In", 0.25, 0.25, 0.2755], ["In", 0.0, 0.5, 0.2755], ["In", 0.25, 0.75, 0.2755], ["In", 0.5, 0.0, 0.2755], ["In", 0.75, 0.25, 0.2755], ["In", 0.5, 0.5, 0.2755], ["In", 0.75, 0.75, 0.2755], ["As", 0.125, 0.375, 0.2296], ["As", 0.375, 0.125, 0.2296], ["As", 0.125, 0.875, 0.2296], ["As", 0.375, 0.625, 0.2296], ["As", 0.625, 0.375, 0.2296], ["As", 0.875, 0.125, 0.2296], ["As", 0.625, 0.875, 0.2296], ["As", 0.875, 0.625, 0.2296], ["In", 0.0, 0.25, 0.1837], ["In", 0.25, 0.0, 0.1837], ["In", 0.0, 0.75, 0.1837], ["In", 0.25, 0.5, 0.1837], ["In", 0.5, 0.25, 0.1837], ["In", 0.75, 0.0, 0.1837], ["In", 0.5, 0.75, 0.1837], ["In", 0.75, 0.5, 0.1837], ["As", 0.125, 0.125, 0.1377], ["As", 0.375, 0.375, 0.1377], ["As", 0.125, 0.625, 0.1377], ["As", 0.375, 0.875, 0.1377], ["As", 0.625, 0.125, 0.1377], ["As", 0.875, 0.375, 0.1377], ["As", 0.625, 0.625, 0.1377], ["As", 0.875, 0.875, 0.1377], ["In", 0.0045, 0.9982, 0.0903], ["In", 0.245, 0.2525, 0.0923], ["In", 0.9965, 0.5085, 0.0901], ["In", 0.2483, 0.7476, 0.0898], ["In", 0.503, 0.9991, 0.0949], ["In", 0.7551, 0.2424, 0.0912], ["In", 0.5058, 0.4969, 0.0916], ["In", 0.7633, 0.7357, 0.0917], ["As", 0.1197, 0.374, 0.0444], ["As", 0.3821, 0.128, 0.0512], ["As", 0.1271, 0.875, 0.0419], ["As", 0.3756, 0.6134, 0.0454], ["As", 0.6339, 0.3705, 0.0449], ["As", 0.8695, 0.1106, 0.0424], ["As", 0.6207, 0.8626, 0.0531], ["As", 0.8732, 0.6165, 0.0397], ["In", 0.9721, 0.2645, 0.0006], ["In", 0.2871, 0.985, 0.0058], ["In", 0.9871, 0.7682, 0.9923], ["In", 0.2811, 0.4558, 0.0017], ["In", 0.501, 0.2465, 0.0026], ["In", 0.7553, 0.9487, 0.0023], ["In", 0.5015, 0.7451, 0.0023], ["In", 0.7516, 0.4594, 0.9866], ["N", 0.7764, 0.4999, 0.661], ["O", 0.8709, 0.3493, 0.9609], ["O", 0.5384, 0.1676, 0.949], ["O", 0.2923, 0.5625, 0.865], ["O", 0.5961, 0.7231, 0.5533], ["Ta", 0.1822, 0.6193, 0.9216], ["Ta", 0.701, 0.0499, 0.7703], ["O", 0.5745, 0.9176, 0.8728], ["O", 0.1688, 0.9226, 0.8399], ["La", 0.6386, 0.9648, 0.6594], ["O", 0.5758, 0.1957, 0.5709], ["O", 0.304, 0.0679, 0.9515], ["O", 0.0233, 0.4727, 0.6538], ["Ta", 0.7251, 0.7132, 0.9442], ["O", 0.0298, 0.9142, 0.9442], ["O", 0.2095, 0.2961, 0.6749], ["La", 0.883, 0.4662, 0.8946], ["O", 0.2361, 0.8999, 0.5673], ["Ta", 0.0144, 0.7981, 0.6614], ["O", 0.9948, 0.8383, 0.6089], ["O", 0.5745, 0.1425, 0.7462], ["O", 0.1751, 0.1183, 0.8773], ["O", 0.8641, 0.9034, 0.8766], ["O", 0.562, 0.5085, 0.8027], ["N", 0.8368, 0.8267, 0.9646], ["O", 0.3811, 0.9315, 0.8055], ["O", 0.9341, 0.294, 0.606], ["Ta", 0.6677, 0.5615, 0.7637], ["Ta", 0.5522, 0.8649, 0.5567], ["Ta", 0.9703, 0.5874, 0.7832], ["Ta", 0.8397, 0.3314, 0.8021], ["O", 0.7881, 0.6775, 0.5919], ["La", 0.3513, 0.8294, 0.6532], ["O", 0.176, 0.3687, 0.6054], ["O", 0.4019, 0.1511, 0.8208], ["La", 0.2253, 0.0787, 0.8058], ["La", 0.7245, 0.8315, 0.8363], ["O", 0.8173, 0.9496, 0.7857], ["O", 0.4769, 0.3303, 0.7397], ["O", 0.5844, 0.5615, 0.7197], ["N", 0.8159, 0.0261, 0.5105], ["O", 0.9513, 0.1078, 0.9077], ["O", 0.8889, 0.7079, 0.8018], ["O", 0.4894, 0.8909, 0.6059], ["O", 0.1146, 0.5771, 0.4641], ["La", 0.4081, 0.4935, 0.7043], ["O", 0.9859, 0.2806, 0.6901], ["O", 0.5033, 0.4058, 0.5035], ["O", 0.4016, 0.3592, 0.9719], ["Ta", 0.4942, 0.2117, 0.7027], ["O", 0.3841, 0.0061, 0.8831], ["O", 0.2136, 0.5265, 0.7166], ["O", 0.4912, 0.8982, 0.6946], ["Ta", 0.7251, 0.6481, 0.6421], ["N", 0.1602, 0.7349, 0.6667], ["O", 0.3006, 0.1741, 0.618], ["O", 0.114, 0.5965, 0.8033], ["O", 0.211, 0.3142, 0.9006], ["O", 0.3287, 0.4519, 0.7916], ["Ta", 0.4882, 0.0131, 0.8375], ["O", 0.7113, 0.7011, 0.8899], ["O", 0.5774, 0.6195, 0.6321], ["O", 0.7853, 0.1691, 0.5761], ["Ta", 0.0594, 0.3154, 0.6405], ["La", 0.4801, 0.5514, 0.5782], ["N", 0.9273, 0.4617, 0.817], ["O", 0.5703, 0.1473, 0.8642], ["La", 0.1537, 0.4209, 0.843], ["N", 0.0772, 0.1477, 0.6322], ["Ta", 0.1922, 0.6795, 0.721], ["Ta", 0.9297, 0.1335, 0.6038], ["O", 0.418, 0.3496, 0.575], ["O", 0.1675, 0.2652, 0.8006], ["Ta", 0.9061, 0.5377, 0.6886], ["Ta", 0.3392, 0.3286, 0.6236], ["La", 0.7601, 0.5542, 0.532], ["N", 0.9073, 0.6836, 0.6677], ["O", 0.4656, 0.4124, 0.8653], ["O", 0.9345, 0.2454, 0.7706], ["O", 0.3716, 0.1925, 0.5141], ["O", 0.2242, 0.3941, 0.5031], ["La", 0.1907, 0.0793, 0.5694], ["La", 0.8607, 0.8506, 0.5581], ["Ta", 0.1994, 0.5408, 0.5111], ["La", 0.1717, 0.568, 0.6208], ["O", 0.8446, 0.4139, 0.485], ["O", 0.9907, 0.0478, 0.5622], ["La", 0.4971, 0.4858, 0.9307], ["Ta", 0.4097, 0.5278, 0.8272], ["O", 0.6126, 0.8215, 0.9582], ["Ta", 0.8951, 0.9674, 0.9237], ["La", 0.6684, 0.308, 0.6196], ["O", 0.1354, 0.1158, 0.721], ["La", 0.7039, 0.2139, 0.9114], ["O", 0.984, 0.4779, 0.7371], ["O", 0.0899, 0.2085, 0.9617], ["O", 0.102, 0.6662, 0.9649], ["O", 0.7465, 0.0093, 0.7164], ["O", 0.7125, 0.7805, 0.6733], ["Ta", 0.6973, 0.0857, 0.5378], ["O", 0.9708, 0.9054, 0.6987], ["La", 0.9377, 0.1014, 0.7103], ["O", 0.2455, 0.7875, 0.7568], ["Ta", 0.2947, 0.7739, 0.5456], ["O", 0.341, 0.4924, 0.6327], ["Ta", 0.0821, 0.2153, 0.9064], ["O", 0.0363, 0.6907, 0.7356], ["O", 0.8274, 0.7325, 0.5086], ["O", 0.5682, 0.9873, 0.5177], ["O", 0.8544, 0.0652, 0.6446], ["La", 0.5516, 0.283, 0.805], ["O", 0.3585, 0.6871, 0.7035], ["O", 0.3614, 0.1323, 0.6997], ["O", 0.2199, 0.7529, 0.8986], ["O", 0.1112, 0.5557, 0.5549], ["O", 0.6467, 0.446, 0.5731], ["N", 0.5963, 0.9587, 0.7951], ["O", 0.2286, 0.9803, 0.6542], ["O", 0.644, 0.603, 0.4794], ["O", 0.7561, 0.0339, 0.945], ["Ta", 0.4959, 0.2687, 0.5287], ["La", 0.5115, 0.9717, 0.9369], ["Ta", 0.2187, 0.122, 0.6726], ["O", 0.609, 0.1642, 0.6662], ["O", 0.6069, 0.6173, 0.9699], ["O", 0.4204, 0.833, 0.5233], ["O", 0.1878, 0.7365, 0.5075], ["O", 0.8163, 0.5836, 0.9486], ["N", 0.4615, 0.3249, 0.6593], ["La", 0.8342, 0.799, 0.7371], ["O", 0.125, 0.137, 0.5026], ["O", 0.4136, 0.6768, 0.8092], ["La", 0.3646, 0.2006, 0.9033], ["O", 0.7334, 0.1842, 0.7974], ["O", 0.298, 0.5458, 0.9482], ["La", 0.2322, 0.7541, 0.8254], ["O", 0.7302, 0.4052, 0.7721], ["O", 0.6558, 0.3905, 0.9363], ["La", 0.1151, 0.3364, 0.7413], ["O", 0.6585, 0.7137, 0.777], ["O", 0.8179, 0.5941, 0.7396], ["O", 0.0012, 0.3214, 0.8796], ["O", 0.6898, 0.9458, 0.5759], ["La", 0.4651, 0.8137, 0.7573], ["O", 0.3387, 0.5989, 0.5262], ["O", 0.3934, 0.8676, 0.98], ["O", 0.7794, 0.3252, 0.8563], ["N", 0.6238, 0.1898, 0.4942], ["O", 0.0714, 0.5413, 0.8949], ["La", 0.1978, 0.9439, 0.9086], ["O", 0.3204, 0.7011, 0.5951]]}, "definitions": "The barrier for holes is the channel's valence edge less the insulator's, and that for electrons is the insulator's conduction edge less the channel's. By our own rule, the glass's valence edge passes over one filled level for every 20 anions, which in oxides usually puts it 0.2 to 0.7 eV under the highest, and with nitrogen can put it further. Its conduction edge passes over up to as many empty levels that are spread over fewer than ten atoms.", "run_times": ["r²SCAN and HSE06 on the channel's crystal in our DFT code (8 atoms): 52 s on 16 vCPUs (AMD EPYC).", "melt, quench and vibrations of the glass with PET-MAD, 6 runs (93 atoms): 976 to 1,586 s each on 4 vCPUs (Intel Xeon).", "r²SCAN relaxation of the glass in our DFT code, 6 runs (93 atoms): 315 to 918 s each on 16 vCPUs (Intel Xeon).", "levels of the glass in our DFT code, once with HSE06 and twice with dielectric-dependent PBE0, 6 runs (93 atoms): 209 to 682 s each on 16 vCPUs (AMD EPYC, Intel Xeon).", "melt and quench of the insulator on the channel with PET-MAD, 10 runs (239 atoms): 629 to 1,453 s each on 16 vCPUs (AMD EPYC, Intel Xeon).", "r²SCAN relaxation of the stack in our DFT code, 10 runs (239 atoms): 342 to 2,094 s each on 16 vCPUs (AMD EPYC, Intel Xeon)."]}